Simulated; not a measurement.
{"formula": "Cs2KNpF6", "space_group": "R-3m", "property": "relaxed structure and formation energy", "method": {"name": "r²SCAN+U (U = 1 eV on Np)", "program": "dft", "known_error": "On 18 oxides and halides of Np and Pu in our tests, each left out of the fit of its elements' energies, it missed measured formation enthalpies by 0.04 eV per atom on average, but, partly against estimated enthalpies, it put some halides 0.05 to 0.27 too low."}, "notes": ["A learned potential took the relaxation's first steps, and DFT finished it. No distortion of lower symmetry was looked for, except any that an order of spins or orbitals brings, so the crystal may be unstable against one.", "The values with spin–orbit coupling rest on a further run, with no atom moved and the spins started along c. All the others leave it out.", "The hull is built from a list of measured and predicted phases of these elements, in the same method. Most of those were relaxed by a learned potential and then loosely by DFT, which in a few left the potential's cell as it was.", "The energies of the metals with a U, and of O₂, F₂ and Cl₂, each have a shift that is fitted to measured formation enthalpies.", "In our tests on halides, partly against estimated enthalpies, the method favoured trivalent Np too much, by up to 0.25 eV per atom, which bears on the energy above the hull.", "The formation energy is relative to bcc Cs, bcc K, Np's fitted energy and F₂'s fitted energy.", "Our list of phases has no other structure of this formula, so none was compared.", "The moments on neptunium are the spins alone, without the orbital moment, which opposes the spin and is usually as large or larger. The real moments on neptunium, and their order, may be quite different, or they may vanish.", "Neptunium has no stable isotope, so this crystal is radioactive.", "The formation energy isn't corrected for spin–orbit coupling.", "In our tests on NpO₂ and PuO₂, the gap in r²SCAN+U was 0.9 to 1.4 eV too narrow (against the measured gaps in McCleskey et al., J. Appl. Phys. 113, 013515, 2013).", "With spin–orbit coupling a gap in r²SCAN+U is usually too narrow, so it needn't be nearer the real one than the gap without.", "r²SCAN+U can choose the wrong magnetic order, or give one to a crystal that really has none."], "caution": "Some of these results are doubtful; see the notes after them.", "values": {"formation_energy_eV_per_atom": -3.405, "energy_above_hull_meV_per_atom": 23, "band_gap_eV": 1.68, "gap_is_direct": true, "least_direct_gap_eV": 1.68, "density_g_per_cm3": 4.79, "volume_Å3_per_atom": 22.75, "magnetic_order": "ferromagnetic", "kind_of_order_is_decided_in_this_method": false, "net_moment_μB_per_formula_unit": 4.0, "band_gap_with_spin_orbit_eV": 1.41, "dimensions_of_bonding": 3, "is_polar": false, "nearest_neighbours_Å": {"Np–F": 2.3, "K–F": 2.55, "Cs–F": 3.21}, "neighbours": {"Cs": "12 F (3 at 3.21, 6 at 3.41 and 3 at 3.68 Å) [CsF₁₂ cuboctahedron]", "K": "6 F at 2.55 Å [KF₆ octahedron]", "Np": "6 F at 2.30 Å [NpF₆ octahedron, angles 86 to 94°]", "F": "1 Np at 2.30 Å, 1 K at 2.55 Å and 4 Cs (1 at 3.21, 2 at 3.41 and 1 at 3.68 Å)"}, "lowest_mixture_of_other_formulas": [{"formula": "KNpF4", "space_group": "P4/mmm", "share_of_atoms": 0.6, "formation_energy_eV_per_atom": -3.801, "structure_is_from": "Alexandria"}, {"formula": "CsF", "space_group": "Fm-3m", "share_of_atoms": 0.4, "formation_energy_eV_per_atom": -2.867, "structure_is_from": "the Materials Project"}], "energy_above_that_mixture_meV_per_atom": 23}, "structure": {"cell": {"a": 6.812, "c": 16.984}, "sites": [["Cs", "6c", 0, 0, 0.2608], ["K", "3a", 0, 0, 0], ["Np", "3b", 0, 0, 0.5], ["F", "18h", 0.1539, 0.8461, 0.5832]], "relaxed_in": "r²SCAN+U (U = 1 eV on Np)", "before_relaxation": {"source": "a calculated one from the Alexandria database", "space_group": "Fm-3m", "cell": {"a": 9.784}, "sites": [["Cs", "8c", 0.25, 0.25, 0.25], ["K", "4a", 0, 0, 0], ["Np", "4b", 0.5, 0.5, 0.5], ["F", "24e", 0.266, 0, 0]]}}, "notes_on_the_results": {"notes": ["The lowest orders that were compared lie within 1 meV per magnetic atom of each other, so in this method the crystal would order only below about 10 K, if at all, unless other pairs of spins couple more strongly.", "The crystal's relaxation began in space group Fm-3m with 10 atoms in the primitive cell, and didn't keep that symmetry.", "The magnetic order is undecided, since the lowest states are too close to rank with confidence.", "The gap depends on the order: in r²SCAN+U and on the same k-points, another state, with opposed spins and no net moment, has a gap that is 0.06 eV wider.", "Occupations of the f shells' natural orbitals, out of 1 for each spin, with U = 1 eV on Np: Np, majority 1.00 × 4, 0.04 × 2, 0.01 and minority 0.04 × 2, 0.03, 0.02 × 2, 0.01, 0.00. These 5f orbitals are found without spin–orbit coupling, which would mix them, so the real states are combinations of them.", "The electrons with a U may settle in several states, and this is the lowest that a search found in this cell. The orbitals with a U have less symmetry than the starting structure, and the atoms were free to follow. An order of f orbitals can distort a crystal far more here than it really does.", "The band gap is direct, at Γ. Both edges of the gap belong to the majority spin."]}, "run_times": {"relaxation_and_ground_state": ["The learned potential PET-OMat, first guess at the structure, which DFT may not use (10 atoms): 10 s on 4 vCPUs (AMD EPYC).", "r²SCAN+U single point, 10 runs (spin-polarised): from 12 s (10 atoms, 3×3×3 k-mesh, light settings) to 52 s (10 atoms, 50 k-points) on 4 vCPUs (Intel Xeon), summing to 4.6 min.", "r²SCAN+U search for the lowest filling of the orbitals, 3 runs (10 atoms, 16 k-points, spin-polarised, light settings): 21 to 60 s each on 4 vCPUs (Intel Xeon), summing to 2.0 min.", "r²SCAN+U relaxation, 3 runs (10 atoms, spin-polarised): from 1.9 min (50 k-points, 4 steps) to 4.4 min (50 k-points, 11 steps) on 4 vCPUs (Intel Xeon), summing to 9.6 min.", "r²SCAN+U relaxation, 2 runs (spin-polarised, 2 steps): 23 s (10 atoms, 6×6×6 k-mesh) and 36 s (20 atoms, 108 k-points) on 16 vCPUs (AMD EPYC).", "r²SCAN+U single point with band energies (10 atoms, 6×6×6 k-mesh, bands at 32 k-points, spin-polarised): 12 s on 16 vCPUs (AMD EPYC).", "r²SCAN+U single point with band energies, 2 runs (10 atoms, spin-polarised): 27 s (3×3×3 k-mesh, bands at 10 k-points) and 63 s (6×6×6 k-mesh, bands at 9 k-points) on 4 vCPUs (Intel Xeon).", "r²SCAN+U+SOC single point with band energies (10 atoms, 3×3×3 k-mesh, bands at 10 k-points): 2.5 min on 4 vCPUs (Intel Xeon).", "r²SCAN+U+SOC single point with band energies (10 atoms, 3×3×3 k-mesh, with a search for the band edges over many further k-points): 55 s on 16 vCPUs (AMD EPYC).", "Together these used 1.9 vCPU-hours."]}}